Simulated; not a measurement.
{"formula": "Li3Sr2US6", "space_group": "C2/m", "property": "orbital make-up of the electronic states", "method": {"name": "r²SCAN, with Löwdin's projections of the states", "program": "our DFT code", "known_error": "In our tests on 61 crystals, our DFT code and VASP agreed within 0.05 eV on a centre and 1 point on a share nine times in ten, but another choice of orbitals often changes a share by 10 to 60% of itself, and typically moves a centre by 0.1 eV, or by 0.3 for an early metal's d and 0.7 for a metal's p."}, "notes": ["Our DFT code projects the states on free atoms' orbitals, made orthogonal by Löwdin's method, and our own script averages over energy, so counts and shares are approximate.", "A shell's centre is the mean energy of the middle 80% of its filled states, over all its element's atoms, and its marks are the means around their 10% and 90% points. Its count includes its share of the bonds, so a formally empty shell has one too.", "Energies are from the valence-band top, and states are counted down to −12 eV, or −17 for U 6d and S 3p. A shell may have gaps between its marks, so its centre is a mean and needn't be a level. Weight in a distant band can pull a mark far out, and the centre too.", "In reality the 5f states of U are much changed by spin–orbit coupling and by correlation, which are left out, so their figures are only a rough guide.", "The shares of the highest filled and the lowest empty state are means over any states that are degenerate with them. Those within 0.3 eV can differ, since a flatter band nearby can outweigh that state.", "The rest of the states lies in shells that aren't named, such as most elements' outer s, or in no orbital, as between the atoms. Most metals' empty p shells aren't projected on, so their neighbours' counts and shares take in part of that weight.", "The empty d shell of Sr is projected on for the shares, and not for the counts.", "The d shells of Sr and U are wide enough to take in part of the neighbours' states, so their weight in the filled states can be too high.", "The remaining notes are on the crystal's structure and ground state.", "A partly filled 5f shell has several states in r²SCAN, and a calculation can end in one that is up to 0.1 eV per atom above the lowest, with another gap and another ranking of the magnetic orders.", "The ground state's moments on uranium are the spins alone, without the orbital moments that spin–orbit coupling brings. The real moments on uranium, and their order, may be quite different, or they may vanish.", "r²SCAN puts the filled 5f levels of uranium too high and the empty ones too low, so the real gap may be much wider than r²SCAN's.", "With spin–orbit coupling a gap in r²SCAN is usually too narrow, so it needn't be nearer the real one than the gap without.", "r²SCAN can choose the wrong magnetic order, or give one to a crystal that really has none."], "values": {"filled_shells": {"U 6d": {"electrons_per_atom": 2.7, "centre_eV": null, "lower_mark_eV": null, "upper_mark_eV": -2.0}, "U 5f": {"electrons_per_atom": 2.8, "centre_eV": -0.86, "lower_mark_eV": -2.1, "upper_mark_eV": 0.0}, "S 3p": {"electrons_per_atom": 5.0, "centre_eV": -1.89, "lower_mark_eV": -3.1, "upper_mark_eV": -0.9}}, "shares_within_0.3_eV_of_the_valence_band_top_percent": {"U 5f": 99, "S 3p": 1}, "shares_within_0.3_eV_of_the_conduction_band_bottom_percent": {"U 5f": 70, "S 3p": 21, "Sr 4d": 4, "the rest": 4}, "shares_of_the_highest_filled_state_percent": {"U 5f": 99}, "shares_of_the_lowest_empty_state_percent": {"U 5f": 73, "S 3p": 16, "Sr 4d": 5, "the rest": 5}}, "structure": {"cell": {"a": 7.02, "b": 12.713, "c": 6.521, "beta": 108.83}, "sites": [["Li", "2a", 0, 0, 0], ["Li", "4g", 0, 0.3768, 0], ["Sr", "4h", 0, 0.1717, 0.5], ["U", "2d", 0, 0.5, 0.5], ["S", "4i", 0.2623, 0, 0.7418], ["S", "8j", 0.2222, 0.3542, 0.7543]], "relaxed_in": "r²SCAN", "starting_structure": "a calculated one from the Alexandria database"}, "ground_state": {"method": "r²SCAN", "program": "our DFT code", "energy_above_hull_meV_per_atom": 16, "magnetic_order": "antiferromagnetic"}, "notes_on_the_results": {"notes": ["Part of U 6d lies far down, among the s bands, which pull its lower mark down to −11.8 eV, and can pull its centre too, which comes out at −4.42 eV, so neither is given as a value."]}, "run_times": {"this_property": ["Our DFT code, r²SCAN single point with density of states, 2 runs (24 atoms, 48 k-points, 405-point k-mesh for the density of states, spin-polarised): 84 s to 1.8 min each on 16 vCPUs (Intel Xeon).", "Of these, the runs added for the analysis of the shells (methods run: r²SCAN) used 29 vCPU-minutes.", "Of these, the runs added for the analysis of the band edges (methods run: r²SCAN) used 22 vCPU-minutes.", "A calculation may also rest on runs that weren't added for it."]}}